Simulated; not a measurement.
{"formula": "Cr2MoF8", "space_group": "C2/m", "property": "phonon spectrum", "method": {"name": "harmonic phonons by finite displacements in r²SCAN+U", "program": "Our DFT code for the forces and phonopy 4.13 for the interpolation, with our own scripts for the force constants and sums", "known_error": "In our tests of r²SCAN, 11 of 136 crystals with a measured structure had an imaginary mode, and in 7 crystals whose lowest mode was at 20i to 73i cm⁻¹, VASP's lay within 9 cm⁻¹ of it."}, "notes": ["The force constants are from frozen waves at 9 distinct wavevectors, on a superlattice that is at least 11 Å across.", "The k-mesh stands for a supercell 44 Å across, and not the 48 or more that we aim at in a metal, to keep within our limits on one calculation's memory and time.", "The electrons are smeared by 0.15 eV, which weakens any anomaly that comes from the Fermi surface.", "The zone's boundary is listed only where a wave doubles the cell.", "The forces are those of its calculated ferrimagnetic order at 0 K.", "r²SCAN can invent an imaginary mode in a magnetic metal: in our test it gave a stable ferromagnet (hcp Co) a large one, in two programs.", "The k-points can move a metal's low modes far: in our tests a denser mesh raised one by half in one metal, and made a large imaginary one real in another.", "The dispersion's lines are in the reciprocal axes of the conventional cell, and run from Γ up to the wave that doubles the primitive cell. A point with * is interpolated, which is least sure for the lowest branches, and can make a real mode imaginary.", "A negative frequency is an imaginary one.", "Wavevectors q are in the reciprocal axes of the conventional cell.", "The remaining notes are on the crystal's structure and ground state.", "r²SCAN+U can choose the wrong magnetic order, or give one to a crystal that really has none."], "caution": "Some of these results are doubtful; see the notes after them.", "structure": {"cell": {"a": 9.455, "b": 6.866, "c": 4.289, "beta": 91.69}, "sites": [["Cr", "4i", 0.3804, 0, 0.7473], ["Mo", "2a", 0, 0, 0], ["F", "4i", 0.1783, 0, 0.7389], ["F", "4i", 0.4091, 0, 0.2487], ["F", "8j", 0.1079, 0.2192, 0.2389]], "relaxed_in": "r²SCAN+U (U = 1 eV on Cr and 2.7 eV on Mo)", "starting_structure": "a calculated one from the Alexandria database"}, "values": {"has_imaginary_modes": true, "most_imaginary_frequency_cm-1": -261, "most_imaginary_at": "q = (1/2, 1/2, 1/2)", "highest_frequency_cm-1": 662, "optical_frequencies_at_gamma_cm-1": [91, 126, 133, 154, 161, 194, 196, 198, 205, 222, 234, 245, 258, 265, 298, 299, 313, 331, 336, 346, 352, 391, 408, 414, 475, 508, 522, 526, 533, 631], "frequencies_at_zone_boundary_cm-1": {"q = (1/2, 1/2, 1/2)": [-261, -229, 81, 91, 106, 120, 129, 148, 155, 161, 177, 192, 205, 218, 228, 257, 261, 263, 276, 279, 299, 319, 333, 353, 396, 409, 432, 477, 493, 507, 526, 545, 625], "q = (1, 0, 1/2)": [-246, -245, 97, 108, 121, 127, 139, 140, 147, 161, 167, 180, 190, 201, 224, 234, 254, 255, 274, 290, 325, 328, 349, 361, 380, 422, 426, 472, 506, 523, 528, 532, 605], "q = (0, 0, 1/2)": [-242, -211, 51, 71, 72, 116, 117, 129, 143, 170, 194, 198, 220, 226, 231, 238, 266, 266, 283, 284, 305, 312, 331, 384, 384, 411, 415, 474, 506, 523, 526, 533, 604], "q = (1, 0, 0)": [51, 69, 96, 120, 129, 138, 145, 147, 160, 189, 193, 196, 224, 227, 247, 260, 294, 295, 302, 306, 323, 323, 337, 346, 413, 418, 429, 477, 509, 527, 528, 531, 627], "q = (1/2, 1/2, 0)": [63, 82, 88, 93, 113, 156, 159, 163, 168, 173, 200, 214, 216, 237, 247, 265, 271, 285, 295, 302, 317, 337, 347, 356, 399, 402, 425, 486, 497, 506, 528, 544, 662]}, "dispersion_cm-1": {"(ζ, 0, 0)": {"ζ = 0": [0, 0, 0, 91, 126, 133, 154, 161, 194, 196, 199, 205, 222, 234, 245, 258, 265, 298, 299, 313, 331, 336, 346, 352, 391, 408, 414, 475, 508, 522, 526, 533, 631], "ζ = 1/2*": [31, 55, 86, 111, 123, 130, 142, 162, 186, 190, 193, 206, 219, 220, 246, 259, 274, 296, 299, 308, 324, 331, 338, 373, 397, 408, 423, 476, 509, 522, 530, 531, 630], "ζ = 1": [51, 69, 96, 120, 129, 138, 145, 147, 160, 189, 193, 196, 224, 227, 247, 260, 294, 295, 302, 306, 323, 323, 337, 346, 413, 418, 429, 477, 509, 527, 528, 531, 627]}, "(0, ζ, 0)": {"ζ = 0": [0, 0, 0, 91, 126, 133, 154, 161, 194, 196, 199, 205, 222, 234, 245, 258, 265, 298, 299, 313, 331, 336, 346, 352, 391, 408, 414, 475, 508, 522, 526, 533, 631], "ζ = 1/2*": [54, 72, 96, 101, 108, 127, 157, 174, 181, 184, 199, 203, 227, 231, 251, 256, 278, 291, 301, 310, 317, 322, 340, 366, 376, 410, 434, 486, 496, 507, 530, 546, 660], "ζ = 1": [51, 69, 96, 120, 129, 138, 145, 147, 160, 189, 193, 196, 224, 227, 247, 260, 294, 295, 302, 306, 323, 323, 337, 346, 413, 418, 429, 477, 509, 527, 528, 531, 627]}, "(0, 0, ζ)": {"ζ = 0": [0, 0, 0, 91, 126, 133, 154, 161, 194, 196, 199, 205, 222, 234, 245, 258, 265, 298, 299, 313, 331, 336, 346, 352, 391, 408, 414, 475, 508, 522, 526, 533, 631], "ζ = 1/4": [34, 46, 76, 81, 121, 144, 151, 160, 179, 188, 202, 216, 226, 232, 237, 248, 257, 265, 282, 289, 305, 330, 340, 369, 387, 410, 415, 477, 506, 523, 527, 533, 617], "ζ = 1/2": [-242, -211, 51, 71, 72, 116, 117, 129, 143, 170, 194, 198, 220, 226, 231, 238, 266, 266, 283, 284, 305, 312, 331, 384, 384, 411, 415, 474, 506, 523, 526, 533, 604]}}, "density_of_states": {"bin_width_cm-1": 40, "percent_of_modes": [0, 4, 8, 10, 10, 10, 10, 10, 6, 5, 6, 2, 6, 8, 0, 2, 1], "percent_imaginary": 2.2}, "mean_frequency_cm-1": null, "zero_point_energy_meV_per_atom": null, "vibrational_entropy_J_per_K_mol_atoms": null, "isochoric_heat_capacity_J_per_K_mol_atoms": null}, "ground_state": {"method": "r²SCAN+U", "program": "our DFT code", "energy_above_hull_meV_per_atom": 96, "magnetic_order": "ferrimagnetic"}, "notes_on_the_results": {"notes": ["The imaginary modes weren't calculated again with more k-points, although too few can make one where the bands are steep.", "There are imaginary modes at 3 of the 9 wavevectors that were calculated. The lowest calculated mode is 261i cm⁻¹ at q = (1/2, 1/2, 1/2). It has 98% of its kinetic energy on F, and moves the atoms mostly along c. F moves furthest. So the crystal, as calculated, would distort at 0 K.", "The sums over the modes don't count as values, since they need every mode to be real. With every imaginary mode, which is 2.2% of all, taken as a real one of the same size, the sums over the zone give a mean frequency of 287 cm⁻¹, a zero-point energy of 53.4 meV per atom, and at 298 K an entropy of 23.0 and a heat capacity of 20.8 J/(K·mol of atoms). The lowest gap in the spectrum runs from 436 to 472 cm⁻¹.", "It's calculated as a metal, without LO–TO splitting, so if the real crystal has a gap, the top of each band of modes may be too low.", "The remaining notes are on the crystal's structure and ground state.", "The lowest calculated mixture of competing phases rests on the fitted energy of Mo, with which that metal's compounds are usually off by 0.1 eV for each of its atoms, and seldom by over 0.3. Alloys and other metal-rich compounds of Mo are left out in r²SCAN+U, and one of them might lower the mixture.", "The ground state's Fermi level lies about 0.8 eV above a gap of about 1.2 eV, with 1 electron between them for every 11 atoms, and about 0.6 eV below a gap of about 0.7 eV, with 1 hole between them for every 11 atoms.", "The crystal comes out as a metal with its U, which suits insulators: a U favours moments, and an order of charges or orbitals that would open a gap can be missed."]}, "run_times": {"this_property": ["Our DFT code, r²SCAN+U single point, 129 runs (spin-polarised): from 18 s (11 atoms, 512 k-points) to 8.0 min (44 atoms, 128 k-points) on 16 vCPUs, summing to 4.7 h.", "phonopy, phonon spectrum and thermal properties from given force constants (11 atoms): 3 s on 4 vCPUs (AMD EPYC).", "phonopy, phonon density of states from given force constants (11 atoms): 3 s on 4 vCPUs (AMD EPYC).", "phonopy, phonon dispersion from given force constants (11 atoms): 2 s on 4 vCPUs (AMD EPYC).", "Together these used 76 vCPU-hours."]}}